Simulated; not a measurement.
{"formula": "U3Si", "space_group": "I4/mcm", "property": "relaxed structure and ground state", "method": {"name": "vdW-DF2", "program": "VASP 6.6.1", "in_general": "The crystal is relaxed with density functional theory in VASP, a plane-wave PAW code, using vdW-DF2, a nonlocal van der Waals functional, with spin. DFT starts from a learned potential's guess (PET-MAD or PET-OMat) where that lies near the starting structure, and from the starting structure too where the guess goes far. A few collinear magnetic orders are tried wherever a moment survives, and the relaxation keeps the starting symmetry unless such an order lowers it. All this is at 0 K, for perfectly ordered crystals, without zero-point energy, spin–orbit coupling or a Hubbard U. VASP gives the energies, forces and stresses, and our own optimiser moves the atoms and the cell, with the stress corrected for the finite cutoff.", "caveats": ["The moments on uranium are the spins alone, without the orbital moment, which opposes the spin and is usually as large or larger. The real moments on uranium, and their order, may be quite different, and in many such metals they vanish.", "Spin–orbit coupling, which is left out, splits the 5f bands of uranium, and DFT can miss strong correlation in them, so the real states at the Fermi level may be quite different.", "A partly filled f shell can have several states, which VASP didn't search, so this one may not be the lowest. We haven't tested this functional against measurements on such crystals."]}, "notes": ["The moments on uranium are the spins alone, without the orbital moment, which opposes the spin and is usually as large or larger. The real moments on uranium, and their order, may be quite different, and in many such metals they vanish.", "Uranium has no stable isotope, so this crystal is radioactive.", "A partly filled f shell can have several states, which VASP didn't search, so this one may not be the lowest. We haven't tested this functional against measurements on such crystals."], "structure": {"cell": {"a": 6.293, "c": 8.897}, "sites": [["U", "4b", 0, 0.5, 0.25], ["U", "8h", 0.2311, 0.7311, 0], ["Si", "4a", 0, 0, 0.25]], "relaxed_in": "vdW-DF2", "starting_structure": "a measured one from the Crystallography Open Database", "before_relaxation": {"space_group": "I4/mcm", "cell": {"a": 6.033, "c": 8.69}, "sites": [["U", "4b", 0, 0.5, 0.25], ["U", "8h", 0.226, 0.726, 0], ["Si", "4a", 0, 0, 0.25]]}}, "values": {"volume_Å3_per_atom": 22.02, "density_g_per_cm3": 13.99, "formation_energy_eV_per_atom": -0.217, "band_gap_eV": 0.0, "magnetic_order": "antiferromagnetic", "net_spin_moment_μB_per_formula_unit": 0.0, "largest_atomic_spin_moment_μB": 0.78}, "measured": ["Measured at an unlisted temperature: a = 6.033 Å and c = 8.690 Å (Kimmel and Nadiv, Acta Crystallographica B 31, 1351, 1975; COD 2106537). The relaxed volume is 11.4% larger. In the measured cell, the relaxed fractional coordinates put every atom within 0.05 Å of its measured place."], "notes_on_the_results": {"notes": ["Relaxed U₃Si: space group I4/mcm, 8 atoms in the primitive cell, 22.02 Å³ per atom, 13.99 g/cm³", "Neighbours: U1 has 8 U (4 at 3.03 and 4 at 3.27 Å) and 4 Si at 3.15 Å [cuboctahedron]. U2 has 8 U (2 at 3.03, 4 at 3.16 and 2 at 3.27 Å) and 4 Si at 3.15 Å [cuboctahedron]. Si has 12 U at 3.15 Å [cuboctahedron].", "Formation energy: −0.217 eV per atom, from α-U (space group Cmcm) and Si (space group Fd-3m).", "Magnetism: antiferromagnetic, with no net moment. Spins are parallel out to 4.11 Å, and opposed in half of the U2–U2 pairs at 4.46 Å and in none at 4.79 Å. The spins form alternating (001) layers, 4.4 Å apart. The moments within atomic spheres, whose radii are about 0.4 of each atom's shortest bond and so grow with it, are U2 ±0.78 μB.", "This is the lowest state found from 16 collinear starts. On the structure relaxed from parallel spins, rougher runs with fewer k-points give the states these energies in meV per magnetic atom, by the share of U2–U2 pairs that are opposed: this order (none at 3.15 Å, none at 4.45 Å and all at 4.48 Å), −7.1; half at 3.15 Å, all at 4.45 Å and none at 4.48 Å, −1.1; all at 3.15 Å, none at 4.45 Å and all at 4.48 Å (0.7 μB on U), −0.9; parallel, 0. With each relaxed and with the full k-points, this state lies 6.4 meV per magnetic atom below parallel spins. The list leaves out further states, from +0.5 up. The atoms that count as magnetic here are 2/3 of the U.", "Band gap (vdW-DF2): none, so it is a metal. The density of states at the Fermi level, averaged over about 0.1 eV, is 2.17 per eV per atom. Spin–orbit coupling, which is left out, splits the 5f bands of uranium, and DFT can miss strong correlation in them, so the real states at the Fermi level may be quite different."]}, "run_times": {"this_calculation": ["VASP, vdW-DF2 single point, 19 runs (8 atoms): from 49 s (5×5×5 k-mesh, light settings) to 8.3 min (5×5×5 k-mesh, spin-polarised, light settings) on 16 vCPUs, summing to 68 min.", "VASP, vdW-DF2 single point, 6 runs (16 atoms, spin-polarised): from 3.2 min to 8.7 min (both of those: 64 k-points, light settings) on 32 vCPUs, summing to 37 min.", "The learned potential PET-OMat, finite-difference Hessian to precondition DFT's relaxation, 3 runs: from 10 s (16 atoms) to 15 s (8 atoms) on 4 vCPUs (AMD EPYC), summing to 40 s.", "VASP, vdW-DF2 relaxation, 2 runs (8 atoms, 5×5×5 k-mesh): 5.9 min (6 steps) and 15 min (spin-polarised, 5 steps) on 16 vCPUs (AMD EPYC).", "VASP, vdW-DF2 relaxation (16 atoms, 150 k-points, spin-polarised, 4 steps): 20 min on 32 vCPUs (Intel Xeon).", "VASP, vdW-DF2 single point with band energies (16 atoms, 150 k-points, bands at 58 k-points, spin-polarised): 13 min on 32 vCPUs (AMD EPYC).", "Together these used 61 vCPU-hours."]}}